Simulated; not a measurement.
{"formula": "Tl2Hg3S4", "space_group": "C2/c", "property": "relaxed structure and ground state", "method": {"name": "PBE", "program": "dft", "in_general": "The crystal is relaxed with density functional theory in a plane-wave PAW code, using PBE, a GGA functional, with spin. DFT starts from a learned potential's guess (PET-MAD or PET-OMat) where that lies near the starting structure, and from the starting structure too where the guess goes far. A few collinear magnetic orders are tried wherever a moment survives, and the relaxation keeps the starting symmetry unless such an order lowers it. All this is at 0 K, for perfectly ordered crystals, without zero-point energy, spin–orbit coupling, a Hubbard U or long-range dispersion forces.", "caveats": ["Spin–orbit coupling, which is left out, may narrow this gap. In our tests on 202 insulators with thallium, pooled over methods from PBE and r²SCAN to hybrids and G₀W₀, it took 0.15 eV off the gap in the median, and up to 1.0."]}, "values": {"volume_Å3_per_atom": 29.63, "density_g_per_cm3": 7.09, "formation_energy_eV_per_atom": -0.23, "band_gap_eV": 1.67, "least_direct_gap_eV": 1.88, "magnetic_order": "none"}, "structure": {"cell": {"a": 12.115, "b": 6.765, "c": 13.791, "beta": 109.32}, "sites": [["Tl", "8f", 0.204, 0.0497, 0.0683], ["Hg", "4e", 0, 0.0866, 0.25], ["Hg", "8f", 0.0621, 0.4229, 0.6544], ["S", "8f", 0.059, 0.3036, 0.416], ["S", "8f", 0.1714, 0.1526, 0.7467]], "relaxed_in": "PBE", "starting_structure": "a measured one from the Crystallography Open Database", "before_relaxation": {"space_group": "C2/c", "cell": {"a": 11.493, "b": 6.695, "c": 12.937, "beta": 114.98}, "sites": [["Tl", "8f", 0.174, 0.0785, 0.0494], ["Hg", "4e", 0, 0.1252, 0.25], ["Hg", "8f", 0.0616, 0.3869, 0.6522], ["S", "8f", 0.0871, 0.3527, 0.4256], ["S", "8f", 0.1787, 0.1093, 0.7566]]}}, "measured": ["Measured at an unlisted temperature: a = 11.493 Å, b = 6.695 Å, c = 12.937 Å and β = 114.98° (Johnsen et al., Chemistry of Materials, 2011; COD 4000817). The relaxed volume is 18.2% larger. In the measured cell, the relaxed fractional coordinates put the farthest atom 0.44 Å from its measured place. One Hg atom's 4 nearest S in the measured crystal lie at a mean of 2.56 Å, and in the relaxed one the same atoms lie at a mean of 2.63 Å. Either the calculation or the measurement may be at fault, since published coordinates are often much less sure than the cell."], "notes_on_the_results": {"notes": ["Relaxed Tl₂Hg₃S₄: space group C2/c, 18 atoms in the primitive cell, 29.63 Å³ per atom, 7.09 g/cm³", "Neighbours: Tl has 4 S at 2.95 to 3.28 Å and 1 Tl at 3.68 Å [TlS₄, all to one side, with angles of 78 to 168°; 1 more S at 3.69 Å]. Hg1 has 4 S (2 at 2.61 and 2 at 2.64 Å) [HgS₄ tetrahedron, angles 105 to 112°]. Hg2 has 2 S at 2.36 and 2.37 Å (171° apart) [2 more S at 3.37 to 3.43 Å]. S1 has 2 Hg at 2.36 and 2.61 Å (97° apart) and 2 Tl at 3.26 and 3.28 Å. S2 has 2 Hg at 2.37 and 2.64 Å (100° apart) and 2 Tl at 2.95 and 3.21 Å. The shortest Hg–Hg distance is 3.44 Å and Tl–Hg 3.94 Å.", "DFT ends in this structure from a learned potential's guess, which lay near the starting structure.", "Formation energy: −0.230 eV per atom, from hcp Tl (space group P6_3/mmc), bcc Hg (space group Im-3m; PBE puts this form 12 meV per atom lower than α-Hg) and orthorhombic S₈ (space group Fddd).", "Magnetism: no moments survive from a start with parallel spins.", "Band gap (PBE): 1.67 eV, indirect, from a point near k = (1, 0.26, 0) to a point near k = (0, 0.08, 0). The least direct gap is 1.88 eV, at a point near k = (1, 0.29, 0). Spin–orbit coupling, which is left out, may narrow this gap. In our tests on 202 insulators with thallium, pooled over methods from PBE and r²SCAN to hybrids and G₀W₀, it took 0.15 eV off the gap in the median, and up to 1.0. Here k is in the reciprocal axes of the conventional cell."]}, "run_times": {"this_calculation": ["PBE single point (18 atoms, 24 k-points, spin-polarised): 17 s on 4 vCPUs (AMD EPYC).", "PBE relaxation (18 atoms, 24 k-points, 12 steps): 46 s on 4 vCPUs (AMD EPYC).", "PBE relaxation, 2 runs (18 atoms): 10 s (72 k-points, 2 steps) and 11 s (24 k-points, 8 steps) on 16 vCPUs.", "PBE single point with band energies, 2 runs (18 atoms, 24 k-points): 8 s (bands at 45 k-points) and 11 s (bands at 55 k-points) on 16 vCPUs.", "PBE single point with band energies (18 atoms, 24 k-points, bands at 29 k-points): 11 s on 4 vCPUs (AMD EPYC).", "Together these used 16 vCPU-minutes."]}}